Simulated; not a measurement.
{"formula": "Mg2NiI6", "space_group": "P-31m", "property": "effective masses", "method": {"name": "r²SCAN+U+rVV10 without spin–orbit coupling or phonons, as the bare bands' conductivity masses, averaged over each edge's carriers at 300 K", "program": "The DFT code and BoltzTraP2 26.3.1"}, "notes": ["A carrier's mass is the harmonic mean over directions.", "The distance to the next band is the least at one k-point, among the states within 0.1 eV of the edge.", "Spin–orbit coupling on its heavy atoms can change the masses markedly.", "The moments are held in their order, which a real crystal may have lost at 300 K. Another order, even of nearly the same energy, can halve or double a heavy mass.", "These masses can depend strongly on the U, and with the same U two codes differed by a quarter in one of our tests. Real carriers in such a crystal may hop as small polarons, which are left out.", "The remaining notes are on the crystal's structure and ground state.", "In our tests on five chlorides and bromides, the gap in r²SCAN with a U was up to 1.5 eV too narrow.", "With spin–orbit coupling a gap in r²SCAN+U+rVV10 is usually too narrow, so it needn't be nearer the real one than the gap without.", "r²SCAN+U+rVV10 can choose the wrong magnetic order, or give one to a crystal that really has none."], "caution": "Some of these results are doubtful; see the notes after them.", "structure": {"cell": {"a": 7.081, "c": 6.83}, "sites": [["Mg", "2c", "1/3", "2/3", 0], ["Ni", "1a", 0, 0, 0], ["I", "6k", 0.321, 0, 0.2384]], "relaxed_in": "r²SCAN+U+rVV10 (U = 2.4 eV on Ni)", "starting_structure": "a calculated one from the Alexandria database"}, "values": {"electron_mass_mₑ": 11, "electron_masses_by_direction_mₑ": {"in the ab plane": 8.4, "along c": 40}, "electron_density_of_states_mass_mₑ": 13, "effective_density_of_conduction_states_at_300_K_per_cm3": 1.2e+21, "distance_to_the_next_conduction_band_of_its_spin_eV": 0.0, "hole_mass_mₑ": 1.6, "hole_masses_by_direction_mₑ": {"in the ab plane": 1.2, "along c": 3.7}, "hole_density_of_states_mass_mₑ": 5.7, "effective_density_of_valence_states_at_300_K_per_cm3": 3.5e+20, "distance_to_the_next_valence_band_of_its_spin_eV": 0.0}, "ground_state": {"method": "r²SCAN+U+rVV10", "program": "dft", "energy_above_hull_meV_per_atom": 12, "magnetic_order": "antiferromagnetic"}, "notes_on_the_results": {"notes": ["The magnetic cell is twice as large as the crystal's primitive cell. That folds the bands, so the next band can be the same one, brought from another wavevector.", "The remaining notes are on the crystal's structure and ground state.", "The ground state's band edges weren't searched for again with spin–orbit coupling, so its gap with that may be too wide."], "on_the_method": {"known_error": "We have no test on magnets or on bands as narrow as its electrons', whose masses depend strongly on the functional and the U, and whose real carriers often hop as small polarons."}}, "run_times": {"this_property": ["r²SCAN+U+rVV10 single point with band energies, 7 runs (18 atoms, 75 k-points, spin-polarised): from 15 s (bands at 1 k-point) to 3.4 min (bands at 320 k-points) on 16 vCPUs, summing to 14 min.", "BoltzTraP2, band interpolation and Boltzmann transport (18 atoms, 22 bands, 610 irreducible k-points): 19 s on 4 vCPUs (AMD EPYC).", "Together these used 3.7 vCPU-hours."]}}